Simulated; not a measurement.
{"formula": "TbBi2O4I", "space_group": "P4/mmm", "property": "dielectric response", "method": {"name": "r²SCAN perturbation theory, at 0 K", "program": "our DFT code", "known_error": "In our tests of r²SCAN on salts of Pb or Bi, without spin–orbit coupling, the static permittivity was typically 17% from the measured one and up to 68% (12 crystals), and no electronic permittivity under 10 was compared with a measurement, but no tested crystal had 4f in the core."}, "notes": ["The indices and the reflectance, at normal incidence, hold well below the gap and above the vibrations, and the polarisability is by Clausius and Mossotti's relation. A single permittivity is a mean over directions, and the single index and the reflectance follow from the mean electronic permittivity. The principal indices are listed lowest first, and the birefringence is their spread.", "Tensors have x along a and y in the plane of a and b, and a Born tensor is that of the atom at its site's listed position, with a row for each direction of the field.", "The listed frequencies are harmonic, at Γ and transverse, with each degenerate set given once. Stability away from Γ wasn't calculated.", "The remaining notes are on the crystal's structure and ground state.", "Tb is calculated as trivalent, with its 4f electrons held in the core, so their moment and levels are left out. Its PAW file is pslibrary's, regenerated with an added f projector that was set by agreement with VASP.", "Tb's filled 4f level can really lie above the anions' bands, and narrow the gap greatly.", "The gap in r²SCAN is typically 20 to 30% too narrow, by our tests.", "With spin–orbit coupling a gap in r²SCAN is usually too narrow, so it needn't be nearer the real one than the gap without.", "The ground state's values with spin–orbit coupling are our DFT code's without it, plus the changes that VASP finds in r²SCAN, since our DFT code can't add it with our PAW files that hold 4f electrons in the core."], "caution": "The crystal's structure or ground state is in some doubt; see the notes after the results.", "structure": {"cell": {"a": 3.918, "c": 9.684}, "sites": [["Tb", "1a", 0, 0, 0], ["Bi", "2h", 0.5, 0.5, 0.2549], ["O", "4i", 0, 0.5, 0.1426], ["I", "1b", 0, 0, 0.5]], "relaxed_in": "r²SCAN", "starting_structure": "a measured one from the Crystallography Open Database"}, "values": {"static_permittivity": 25.5, "electronic_permittivity": 5.97, "ionic_permittivity": 19.6, "refractive_index": 2.44, "principal_refractive_indices": [2.315, 2.504, 2.504], "birefringence": 0.19, "reflectance_below_the_gap": 0.176, "electronic_polarisability_Å3_per_formula_unit": 22.1, "static_permittivity_tensor": [[29.6, 0, 0], [0, 29.6, 0], [0, 0, 17.4]], "electronic_permittivity_tensor": [[6.27, 0, 0], [0, 6.27, 0], [0, 0, 5.36]], "born_charges_e": [{"site": "Tb", "mean": 4.39, "tensor": [[3.74, 0, 0], [0, 3.74, 0], [0, 0, 5.68]]}, {"site": "Bi", "mean": 4.51, "tensor": [[5.27, 0, 0], [0, 5.27, 0], [0, 0, 2.99]]}, {"site": "O", "mean": -2.89, "tensor": [[-4.02, 0, 0], [0, -2.22, 0], [0, 0, -2.44]]}, {"site": "I", "mean": -1.84, "tensor": [[-1.81, 0, 0], [0, -1.81, 0], [0, 0, -1.89]]}], "infrared_active_frequencies_cm-1": [56, 67, 105, 191, 258, 399, 445], "permittivity_that_each_adds": [6.08, 2.8, 0.77, 0.06, 8.3, 1.16, 0.42], "other_optical_frequencies_cm-1": [58, 121, 265, 301, 427, 450, 534], "highest_polar_longitudinal_frequency_cm-1": 515}, "ground_state": {"method": "r²SCAN", "program": "our DFT code", "energy_above_hull_meV_per_atom": 0, "magnetic_order_without_4f_moments": "none"}, "notes_on_the_results": {"notes": ["Of the 19.6 that the ions add to the mean permittivity, 8.30 comes from the vibration at 258 cm⁻¹ (kinetic energy 90% O), 6.08 from that at 56 cm⁻¹ (83% I and 14% Bi) and 2.80 from that at 67 cm⁻¹ (81% I and 10% Tb). The polar vibrations' mean frequency, weighted by what each adds and taken over inverse squares, is 84 cm⁻¹.", "The lowest optical vibration's kinetic energy is 83% I and 14% Bi, and the highest one's 96% O.", "The structure's symmetry forbids piezoelectricity.", "The remaining notes are on the crystal's structure and ground state.", "The ground state's band edges weren't searched for again with spin–orbit coupling, so its gap with that may be too wide."]}, "run_times": {"this_property": ["Our DFT code, r²SCAN DFPT Γ-point phonons, permittivity and Born charges with their ground state (8 atoms, 100 k-points, 400-point k-mesh for the field's response in a reduced basis, 864-point k-mesh for the sum of the electric susceptibility): 2.4 min on 16 vCPUs (AMD EPYC)."]}}